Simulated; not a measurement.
{"formula": "Cd(SH)Br", "space_group": "P6_3mc", "property": "band gap", "method": {"name": "HSE06, without phonons or spin–orbit coupling, but for the values that name the coupling", "program": "dft", "known_error": "In our tests on 150 semiconductors to which it gave 1 to 4 eV, HSE06 missed the measured gap by 0.3 eV on average, and was up to about 1 eV too narrow in ionic ones."}, "notes": ["HSE06's band edges were sought on its k-mesh, at points where the ground state's bands lie at or near their edges, and where its own levels pointed to a narrower gap. So a place that symmetry doesn't fix is usually taken from those bands, and is only rough.", "Coordinates of k are in the reciprocal axes of the conventional cell."], "structure": {"cell": {"a": 4.088, "c": 11.931}, "sites": [["Cd", "2b", "1/3", "2/3", 0], ["H", "2a", 0, 0, 0.2049], ["S", "2a", 0, 0, 0.092], ["Br", "2b", "1/3", "2/3", 0.3576]], "relaxed_in": "r²SCAN+rVV10", "starting_structure": "a calculated one, made by putting other elements into a structure from the Materials Project or the Crystallography Open Database and relaxing it with the learned potential PET-OMat"}, "values": {"band_gap_eV": 3.64, "gap_type": "indirect", "valence_top_at": "near k = (0.22, 0, 0)", "conduction_bottom_at": "Γ", "least_direct_gap_eV": 3.69, "least_direct_gap_at": "Γ", "band_gap_with_spin_orbit_eV": 3.62}, "ground_state": {"method": "r²SCAN+rVV10", "program": "dft", "energy_above_hull_meV_per_atom": 13, "band_gap_eV": 3.01, "magnetic_order": "none"}, "notes_on_the_results": {"notes": ["The gap with spin–orbit coupling is HSE06's, less the 0.02 eV that the coupling takes from the gap in r²SCAN on this structure."]}, "run_times": {"this_property": ["HSE06 single point with band energies (8 atoms, 50 k-points, bands at 5 k-points): 14 s on 16 vCPUs (Intel Xeon).", "r²SCAN single point, 2 runs (8 atoms): 7 s (72 k-points) and 15 s (324 k-points) on 4 vCPUs (Intel Xeon).", "r²SCAN single point with band energies, 2 runs (8 atoms, 72 k-points): 6 s (bands at 49 k-points) and 10 s (bands at 13 k-points) on 4 vCPUs (Intel Xeon).", "r²SCAN+SOC single point with band energies (8 atoms, 72 k-points, with a search for the band edges over many further k-points): 20 s on 16 vCPUs (Intel Xeon).", "Together these used 12 vCPU-minutes.", "Of these, the runs added for a study of the band edges with spin–orbit coupling (methods run: r²SCAN, r²SCAN+SOC) used 7.9 vCPU-minutes.", "A calculation may also rest on runs that weren't added for it."]}}